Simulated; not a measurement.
{"formula": "Rb2Cu2TiS4", "space_group": "P4_2/mcm", "property": "relaxed structure and ground state", "method": {"name": "r²SCAN+D3", "program": "dft", "in_general": "The crystal is relaxed with density functional theory in a plane-wave PAW code, using r²SCAN+D3, with spin. That is r²SCAN, a meta-GGA functional, with the D3(BJ) correction for dispersion forces. DFT starts from a learned potential's guess (PET-MAD or PET-OMat) where that lies near the starting structure, and from the starting structure too where the guess goes far. A few collinear magnetic orders are tried wherever a moment survives, and the relaxation keeps the starting symmetry unless such an order lowers it. All this is at 0 K, for perfectly ordered crystals, without zero-point energy, spin–orbit coupling or a Hubbard U. D3 adds an attraction between pairs of atoms, whose strength goes by their elements and their numbers of neighbours. It is used with Becke–Johnson damping and without its three-body term. D4 has one, but its pair terms differ too, since they depend on charges and have other fitted numbers. In the binding between layers, chains or molecules, that difference outweighed the triples in about half of 38 crystals that we compared. For some elements the pairs' strength can change abruptly with the number of neighbours, which put steps of up to 75 meV per atom in the energies of their measured crystals as we scaled the cells. Such steps turned up with Cr, Mn, Fe, Co, Ni, Ge, Mo, Tc, Ru, Pd, In, Sn, W, Re, Tl and Pb, though seldom with some of them."}, "structure": {"cell": {"a": 5.546, "c": 13.128}, "sites": [["Rb", "4i", 0.2617, 0.2617, 0], ["Cu", "4e", 0, 0.5, 0.25], ["Ti", "2b", 0, 0, 0.25], ["S", "8o", 0.24, 0.24, 0.3467]], "relaxed_in": "r²SCAN+D3", "starting_structure": "a measured one from the Crystallography Open Database", "before_relaxation": {"space_group": "P4_2/mcm", "cell": {"a": 5.605, "c": 13.154}, "sites": [["Rb", "4i", 0.2631, 0.2631, 0], ["Cu", "4e", 0, 0.5, 0.25], ["Ti", "2b", 0, 0, 0.25], ["S", "8o", 0.2368, 0.2368, 0.348]]}}, "values": {"volume_Å3_per_atom": 22.43, "density_g_per_cm3": 3.9, "formation_energy_eV_per_atom": -1.24, "band_gap_eV": 1.83, "least_direct_gap_eV": 2.07, "magnetic_order": "none"}, "measured": ["Measured at 153 K: a = 5.605 Å and c = 13.154 Å (Huang and Ibers, Inorganic Chemistry, 2001; COD 4319681). The relaxed volume is 2.3% smaller. In the measured cell, the relaxed fractional coordinates put every atom within 0.04 Å of its measured place."], "notes_on_the_results": {"notes": ["Relaxed Rb₂Cu₂TiS₄: space group P4_2/mcm, 18 atoms in the primitive cell, 22.43 Å³ per atom, 3.90 g/cm³", "Neighbours: Rb has 8 S (4 at 3.42 and 4 at 3.44 Å) [RbS₈ cube]. Cu has 4 S at 2.34 Å and 2 Ti at 2.77 Å [CuS₄ tetrahedron, angles 104 to 114°]. Ti has 4 S at 2.27 Å and 4 Cu at 2.77 Å [TiS₄ tetrahedron]. S has 1 Ti at 2.27 Å, 2 Cu at 2.34 Å and 4 Rb (2 at 3.42 and 2 at 3.44 Å). The shortest Rb–Rb distance is 3.74 Å, Rb–Cu 3.82 Å, Rb–Ti 3.87 Å and Cu–Cu 3.92 Å.", "Formation energy: −1.240 eV per atom, from bcc Rb (space group Im-3m), fcc Cu (space group Fm-3m), ω-Ti (space group P6/mmm; r²SCAN+D3 puts this form 22 meV per atom lower than hcp Ti) and orthorhombic S₈ (space group Fddd).", "Magnetism: no moments survive from a start with parallel spins.", "Band gap (r²SCAN+D3): 1.83 eV, indirect, from M to Γ. The least direct gap is 2.07 eV, at Γ."]}, "run_times": {"this_calculation": ["r²SCAN+D3 single point, 2 runs (18 atoms): 17 s (100 k-points) and 22 s (32 k-points, spin-polarised) on 4 vCPUs (AMD EPYC).", "r²SCAN+D3 relaxation (18 atoms, 32 k-points, 6 steps): 15 s on 4 vCPUs (AMD EPYC).", "r²SCAN+D3 single point with band energies, 2 runs (18 atoms, 32 k-points): 10 s (bands at 6 k-points) and 16 s (bands at 25 k-points) on 4 vCPUs (AMD EPYC).", "s-dftd3, D3 dispersion energies at several volumes (18 atoms): 1 s on 4 vCPUs (Intel Xeon).", "Together these used 5.4 vCPU-minutes."]}}